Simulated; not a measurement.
{"formula": "TaNiGa", "space_group": "F-43m", "property": "band gap", "method": {"name": "HSE06, without phonons or spin–orbit coupling, but for the values that name the coupling", "program": "dft", "known_error": "In our tests on eight compounds of Cr, Fe, Co or Ni without moments, HSE06's gap was always wider than the measured one, by 0.5 to 2.3 eV, about as much as it lay above plain r²SCAN's."}, "notes": ["The change that spin–orbit coupling makes to the gap is from HSE06 made self-consistent with it."], "values": {"band_gap_eV": 0.46, "gap_type": "direct", "valence_top_at": "X", "conduction_bottom_at": "X", "least_direct_gap_eV": 0.46, "band_gap_with_spin_orbit_eV": 0.28, "least_direct_gap_with_spin_orbit_eV": 0.28}, "structure": {"cell": {"a": 5.699}, "sites": [["Ta", "4a", 0, 0, 0], ["Ni", "4c", 0.25, 0.25, 0.25], ["Ga", "4b", 0.5, 0.5, 0.5]], "relaxed_in": "r²SCAN", "starting_structure": "a calculated one from the Alexandria database"}, "ground_state": {"method": "r²SCAN", "program": "dft", "energy_above_hull_meV_per_atom": 0, "band_gap_eV": 0.54, "band_gap_with_spin_orbit_eV": 0.37, "magnetic_order": "none"}, "run_times": {"this_property": ["HSE06 single point with band energies (3 atoms, 7×7×7 k-mesh, bands at 3 k-points): 15 s on 16 vCPUs (AMD EPYC).", "HSE06 single point (3 atoms, 4×4×4 k-mesh): 6 s on 16 vCPUs (AMD EPYC).", "HSE06+SOC single point (3 atoms, 4×4×4 k-mesh): 13 s on 16 vCPUs (AMD EPYC).", "Together these used 9.1 vCPU-minutes."]}}